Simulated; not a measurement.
{"material": "amorphous Sc₀.₇Tm₀.₃O₀.₉₁N₀.₃₉ on GaN", "family": "amorphous insulators on GaN and silicon carbide", "design": {"channel": "GaN", "host": "Sc", "guest": "Tm", "share": 0.3, "nitrogen": 0.3}, "what": "one cell of amorphous Sc₀.₇Tm₀.₃O₀.₉₁N₀.₃₉", "formula": "Sc32Tm14N18O42", "method": "Quenched from the melt with the learned potential PET-MAD, which also gave the vibrations, and relaxed with its cell in r²SCAN (our DFT code). The gap with vibrations is from one snapshot, so its difference from the gap at rest is noisy. A gap is at Γ. It passes over one filled level for every 20 anions, and up to as many empty ones that are spread over fewer than ten atoms. The optical permittivity is from r²SCAN in VASP.", "check_against_measurements": {"summary": "Barriers for holes were compared with 18 photoemission values from three groups, mostly of simple oxides on GaN. A change of insulator within one group's values was 0.63 eV off, against 1.03 eV for predicting no change, but among the metal oxides alone it was hardly better than predicting no change. Barriers for electrons failed the same check (1.6 eV off, no better than no change), and oxynitrides, the interface's own dipole and the other properties are unchecked.", "properties": {"barrier for holes": {"bar": "missed, with an error in a change of 0.63 eV, where 0.5 was allowed and predicting no change gives 1.03", "least_change_taken_as_resolved": "0.65 eV"}}, "failed": {"barrier for electrons": "an error in a change of 1.63 eV, against a bar of 0.50 and 1.60 for predicting no change"}}, "known_limit": "Against 12 measured cases on GaN and SiC, ten of this method's conduction edges were within about 0.8 eV, as often high as low. MgO's was about 3 eV too low, and that of an oxide of Al and Ti 1.5 eV too high. So a change in the barrier for electrons between insulators was no better than predicting none. Where our DFT code holds a lanthanide's 4f shell in the core, it uses pslibrary's PAW files with an added f projector. That projector was set by agreement with VASP, so a repeat in VASP isn't wholly independent.", "caveats": ["The learned potential treated Tm as Lu. DFT has Tm with its 4f shell in the core, so the edges leave out any 4f levels.", "By our own rule, a cell is partly crystallised if its cations' strongest Bragg peak is over half a perfect crystal's. Glassy ones have 0.15 to 0.4 of it, and some lie between.", "The hybrid's gaps of these glasses can miss those of real films by about 2 eV either way. Silica's is 9.9 eV against a measured 8.9 (Afanas'ev and Stesmans, 2000), and MgO's barriers on GaN are 2.3 eV for holes and 0.1 for electrons, against a measured 1.2 and 2.8 (Supardan and colleagues, 2019)."], "quench_ps": 13.8, "partly_crystallised": false, "gap_ev": {"r2scan": 2.87, "hse06": 3.659, "dielectric_dependent_pbe0": 4.072, "dielectric_dependent_pbe0_with_vibrations": 3.812}, "cations": {"Sc": {"anions_around": 5.438, "median_bond_angstrom": 2.12}, "Tm": {"anions_around": 5.429, "median_bond_angstrom": 2.241}}, "largest_force_left_ev_angstrom": 0.027, "structure_from_learned_potential": {"lattice_angstrom": [[11.356, 0.0, 0.0], [0.0, 11.356, 0.0], [0.0, 0.0, 11.356]], "sites_fractional": [["O", 0.7153, 0.3058, 0.3467], ["Tm", 0.0356, 0.0803, 0.4063], ["Tm", 0.5948, 0.9203, 0.6462], ["O", 0.636, 0.4997, 0.2076], ["Sc", 0.4684, 0.1877, 0.0791], ["Sc", 0.9648, 0.852, 0.6026], ["Sc", 0.9292, 0.6477, 0.3188], ["Sc", 0.5529, 0.3378, 0.258], ["Sc", 0.0627, 0.3476, 0.3354], ["Sc", 0.6328, 0.9543, 0.1285], ["O", 0.286, 0.0859, 0.7778], ["O", 0.9802, 0.4053, 0.4919], ["O", 0.0298, 0.8662, 0.0252], ["Tm", 0.7556, 0.9266, 0.4068], ["O", 0.4972, 0.5908, 0.9613], ["O", 0.4443, 0.2248, 0.5328], ["O", 0.7671, 0.6048, 0.9701], ["Sc", 0.0425, 0.56, 0.5707], ["O", 0.5026, 0.7725, 0.7792], ["O", 0.7982, 0.1023, 0.8112], ["O", 0.7924, 0.8059, 0.8811], ["N", 0.2187, 0.6502, 0.803], ["O", 0.8194, 0.6743, 0.19], ["Sc", 0.5168, 0.6461, 0.6505], ["Tm", 0.7881, 0.1389, 0.6329], ["N", 0.4766, 0.4689, 0.7171], ["O", 0.6361, 0.3576, 0.8733], ["O", 0.4396, 0.9354, 0.5219], ["N", 0.66, 0.0585, 0.516], ["N", 0.9921, 0.2135, 0.2366], ["N", 0.4639, 0.4468, 0.366], ["O", 0.0785, 0.4294, 0.0266], ["Sc", 0.8784, 0.75, 0.0488], ["Sc", 0.1868, 0.808, 0.1156], ["Sc", 0.1194, 0.5136, 0.8762], ["Tm", 0.7986, 0.4967, 0.1205], ["O", 0.3814, 0.0354, 0.0748], ["N", 0.9224, 0.8053, 0.4189], ["O", 0.6361, 0.4813, 0.5395], ["Sc", 0.2323, 0.2349, 0.8886], ["O", 0.2943, 0.7932, 0.3782], ["Sc", 0.4824, 0.8168, 0.3785], ["Tm", 0.3043, 0.5865, 0.4044], ["O", 0.4674, 0.3752, 0.0907], ["N", 0.6435, 0.1391, 0.0973], ["O", 0.478, 0.6662, 0.2927], ["O", 0.606, 0.7323, 0.4964], ["Sc", 0.7951, 0.3982, 0.4793], ["Sc", 0.3198, 0.3008, 0.387], ["O", 0.2143, 0.4411, 0.2848], ["Tm", 0.2477, 0.11, 0.2066], ["Sc", 0.9919, 0.3061, 0.6569], ["Sc", 0.5144, 0.0825, 0.4196], ["N", 0.2732, 0.6404, 0.0866], ["O", 0.9676, 0.4831, 0.2385], ["Sc", 0.9621, 0.9925, 0.1518], ["Sc", 0.2938, 0.8352, 0.5537], ["O", 0.9239, 0.1062, 0.024], ["Sc", 0.4633, 0.4094, 0.9013], ["N", 0.804, 0.3333, 0.6516], ["N", 0.4252, 0.1974, 0.27], ["Sc", 0.1097, 0.7905, 0.8606], ["Tm", 0.4432, 0.1667, 0.7222], ["O", 0.1274, 0.9552, 0.2404], ["N", 0.3569, 0.6598, 0.5767], ["N", 0.1813, 0.1981, 0.3776], ["Sc", 0.2916, 0.5131, 0.6914], ["Sc", 0.0125, 0.2623, 0.0672], ["O", 0.0831, 0.2236, 0.7915], ["O", 0.0704, 0.7104, 0.2081], ["Sc", 0.4743, 0.3999, 0.5425], ["O", 0.2643, 0.8451, 0.9468], ["O", 0.5503, 0.8448, 0.0091], ["Sc", 0.3445, 0.6866, 0.9211], ["Sc", 0.7776, 0.6891, 0.5586], ["Tm", 0.1171, 0.0595, 0.6876], ["Sc", 0.6091, 0.571, 0.3712], ["Sc", 0.6236, 0.7191, 0.9102], ["Sc", 0.1071, 0.8145, 0.3766], ["N", 0.9711, 0.1385, 0.5754], ["O", 0.2757, 0.4123, 0.8568], ["N", 0.5466, 0.0336, 0.7828], ["Tm", 0.7327, 0.2146, 0.9431], ["Sc", 0.8581, 0.657, 0.8126], ["O", 0.8304, 0.3181, 0.0673], ["N", 0.0251, 0.9172, 0.7682], ["Sc", 0.1319, 0.5381, 0.1582], ["N", 0.5871, 0.9368, 0.3024], ["N", 0.1319, 0.9213, 0.5289], ["O", 0.2887, 0.4287, 0.5313], ["O", 0.7795, 0.8684, 0.6064], ["Sc", 0.6722, 0.4403, 0.724], ["Tm", 0.4238, 0.9551, 0.9083], ["O", 0.1837, 0.1953, 0.0514], ["O", 0.8638, 0.0349, 0.3022], ["O", 0.6982, 0.6228, 0.7268], ["Tm", 0.7972, 0.1954, 0.2219], ["O", 0.8083, 0.9088, 0.0957], ["O", 0.1145, 0.6344, 0.4312], ["Tm", 0.4487, 0.5569, 0.1419], ["Tm", 0.89, 0.9699, 0.8919], ["O", 0.42, 0.2341, 0.9013], ["O", 0.0896, 0.4591, 0.706], ["O", 0.9994, 0.6543, 0.922], ["O", 0.7991, 0.5722, 0.422], ["N", 0.935, 0.6742, 0.6503]]}, "structure_after_r2scan": {"lattice_angstrom": [[11.346, 0.289, -0.082], [0.289, 11.647, -0.149], [-0.082, -0.149, 11.103]], "sites_fractional": [["O", 0.7249, 0.3023, 0.3577], ["Tm", 0.0501, 0.0856, 0.4135], ["Tm", 0.5977, 0.9256, 0.628], ["O", 0.6454, 0.488, 0.208], ["Sc", 0.468, 0.1824, 0.0767], ["Sc", 0.9662, 0.84, 0.611], ["Sc", 0.917, 0.6412, 0.3133], ["Sc", 0.5611, 0.3315, 0.2588], ["Sc", 0.0651, 0.3412, 0.324], ["Sc", 0.6443, 0.9593, 0.13], ["O", 0.2626, 0.129, 0.7474], ["O", 0.9812, 0.4039, 0.4856], ["O", 0.0432, 0.8707, 0.0346], ["Tm", 0.7689, 0.9388, 0.406], ["O", 0.5054, 0.5792, 0.9774], ["O", 0.4505, 0.238, 0.533], ["O", 0.758, 0.5378, 0.9118], ["Sc", 0.0436, 0.5528, 0.5634], ["O", 0.4778, 0.7512, 0.8166], ["O", 0.7724, 0.0875, 0.7996], ["O", 0.7951, 0.7819, 0.9111], ["N", 0.2136, 0.6508, 0.8095], ["O", 0.8125, 0.6666, 0.1679], ["Sc", 0.5106, 0.659, 0.6572], ["Tm", 0.7823, 0.1594, 0.6317], ["N", 0.4768, 0.4938, 0.7232], ["O", 0.6224, 0.3277, 0.8415], ["O", 0.4334, 0.9465, 0.4983], ["N", 0.6562, 0.0663, 0.5208], ["N", 0.0096, 0.1996, 0.2153], ["N", 0.4679, 0.45, 0.3632], ["O", 0.0843, 0.4209, 0.0192], ["Sc", 0.9082, 0.7615, 0.0694], ["Sc", 0.1996, 0.7968, 0.138], ["Sc", 0.1213, 0.517, 0.8759], ["Tm", 0.799, 0.4926, 0.101], ["O", 0.3936, 0.0309, 0.0829], ["N", 0.9098, 0.7944, 0.4175], ["O", 0.6371, 0.49, 0.5462], ["Sc", 0.2315, 0.2532, 0.8811], ["O", 0.2807, 0.7921, 0.3541], ["Sc", 0.4899, 0.8221, 0.3663], ["Tm", 0.3027, 0.5955, 0.4009], ["O", 0.4771, 0.3654, 0.0885], ["N", 0.65, 0.142, 0.1001], ["O", 0.4824, 0.667, 0.2903], ["O", 0.5987, 0.7455, 0.5017], ["Sc", 0.7966, 0.408, 0.4849], ["Sc", 0.3218, 0.3099, 0.3879], ["O", 0.21, 0.4367, 0.2839], ["Tm", 0.2449, 0.1126, 0.2034], ["Sc", 0.993, 0.3144, 0.6637], ["Sc", 0.511, 0.0888, 0.413], ["N", 0.2698, 0.6287, 0.099], ["O", 0.9639, 0.4808, 0.2301], ["Sc", 0.9763, 0.0087, 0.1477], ["Sc", 0.2907, 0.8491, 0.5325], ["O", 0.9185, 0.1028, 0.0036], ["Sc", 0.4652, 0.4031, 0.8994], ["N", 0.8114, 0.3512, 0.6617], ["N", 0.4292, 0.2024, 0.2697], ["Sc", 0.1101, 0.7904, 0.8766], ["Tm", 0.4401, 0.1599, 0.7205], ["O", 0.1296, 0.9598, 0.2481], ["N", 0.3501, 0.6805, 0.5735], ["N", 0.1868, 0.2073, 0.3814], ["Sc", 0.2951, 0.5262, 0.6919], ["Sc", 0.0166, 0.253, 0.0363], ["O", 0.056, 0.2362, 0.8227], ["O", 0.0534, 0.7118, 0.202], ["Sc", 0.4827, 0.4066, 0.5469], ["O", 0.2702, 0.8314, 0.9686], ["O", 0.5725, 0.8406, 0.0195], ["Sc", 0.3469, 0.6735, 0.9262], ["Sc", 0.7734, 0.6982, 0.558], ["Tm", 0.0937, 0.0644, 0.7104], ["Sc", 0.609, 0.5679, 0.3709], ["Sc", 0.6234, 0.7019, 0.9178], ["Sc", 0.0857, 0.8121, 0.3742], ["N", 0.9701, 0.1502, 0.5838], ["O", 0.2841, 0.422, 0.8557], ["N", 0.5125, 0.0043, 0.7764], ["Tm", 0.7348, 0.2104, 0.9412], ["Sc", 0.8599, 0.6473, 0.8172], ["O", 0.8348, 0.314, 0.0636], ["N", 0.0157, 0.9101, 0.7785], ["Sc", 0.1257, 0.5319, 0.1563], ["N", 0.5987, 0.9377, 0.3034], ["N", 0.1183, 0.9207, 0.5289], ["O", 0.296, 0.4454, 0.5291], ["O", 0.7856, 0.8717, 0.611], ["Sc", 0.6814, 0.4579, 0.7467], ["Tm", 0.4306, 0.9255, 0.9223], ["O", 0.1944, 0.1925, 0.0404], ["O", 0.8796, 0.0452, 0.3126], ["O", 0.6902, 0.6513, 0.7249], ["Tm", 0.8097, 0.1995, 0.2209], ["O", 0.8233, 0.9199, 0.1059], ["O", 0.1093, 0.636, 0.4266], ["Tm", 0.4461, 0.5414, 0.1512], ["Tm", 0.8651, 0.9567, 0.8918], ["O", 0.4157, 0.2327, 0.8993], ["O", 0.0952, 0.4581, 0.7048], ["O", 0.0001, 0.6526, 0.9363], ["O", 0.7938, 0.5751, 0.4201], ["N", 0.9336, 0.6667, 0.6506]]}, "run_times": ["r²SCAN and HSE06 on the channel's crystal in our DFT code (4 atoms): 11 s on 16 vCPUs (Intel Xeon).", "melt, quench and vibrations of the glass with PET-MAD, 6 runs (106 atoms): 1,548 to 1,839 s each on 4 vCPUs (AMD EPYC).", "r²SCAN relaxation of the glass in our DFT code, 6 runs (106 atoms): 360 to 896 s each on 16 vCPUs (Intel Xeon).", "levels of the glass in our DFT code, once with HSE06 and twice with dielectric-dependent PBE0, 6 runs (106 atoms): 479 to 901 s each on 16 vCPUs (Intel Xeon).", "melt and quench of the insulator on the channel with PET-MAD, 10 runs (291 atoms): 1,025 to 1,827 s each on 16 vCPUs (AMD EPYC).", "r²SCAN relaxation of the stack in our DFT code, 10 runs (381 atoms): 615 to 1,310 s each on 16 vCPUs (Intel Xeon)."]}